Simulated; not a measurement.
{"formula": "Ti4MnPd15", "space_group": "P4/mmm", "property": "magnetocrystalline anisotropy and orbital moments", "method": {"name": "r²SCAN with spin–orbit coupling, in the projected form, by second variation, summed by tetrahedra", "program": "dft", "known_error": "On 20 ferromagnetic metals in our tests, given their measured structures and orders, it had the measured easy direction for 16 and the anisotropy constant within a factor of two for 10, but another order can reverse its sign. r²SCAN has no unique form for spins that can tilt. On 60 random magnets with small cells, in the DFT code but with smearing, older PAW data and coarser k-meshes, the spin–orbit part in its multicollinear form, which we trust less, differed from the projected form's by a median of 21%, and had the other sign for 6. In the projected form, second variation came within 10% of self-consistent runs for 56 of the 58 of those that had both."}, "notes": ["The anisotropy is for 0 K, and includes the dipolar energy. We haven't tested the orbital moments against measurements.", "An element's sites are numbered as they come in the structure.", "The remaining notes are on the crystal's structure and ground state.", "r²SCAN can give a metal moments that are too large, or that the real one lacks, and can choose the wrong order."], "caution": "The crystal's structure or ground state is in some doubt; see the notes after the results.", "values": {"anisotropy_constant_MJ_per_m3": -0.13, "anisotropy_energy_meV_per_magnetic_atom": -0.24, "easy_plane_at_right_angles_to": "c", "direction_is_clear_of_the_k_point_error": true, "spin_magnetisation_T": 0.18, "orbital_moments_μB": {"spins along c": {"Ti1": 0.003, "Mn": 0.013, "Pd5": 0.004}, "spins along a": {"Ti1": 0.002, "Mn": 0.013, "Pd5": 0.002}}}, "structure": {"cell": {"a": 3.895, "c": 19.51}, "sites": [["Ti", "2g", 0, 0, 0.196], ["Ti", "2g", 0, 0, 0.3992], ["Mn", "1a", 0, 0, 0], ["Pd", "1c", 0.5, 0.5, 0], ["Pd", "2e", 0, 0.5, 0.5], ["Pd", "2h", 0.5, 0.5, 0.2025], ["Pd", "2h", 0.5, 0.5, 0.4008], ["Pd", "4i", 0, 0.5, 0.1033], ["Pd", "4i", 0, 0.5, 0.3018]], "relaxed_in": "r²SCAN", "starting_structure": "a calculated one from the Alexandria database"}, "ground_state": {"method": "r²SCAN", "program": "dft", "energy_above_hull_meV_per_atom": 0, "magnetic_order": "ferromagnetic", "kind_of_order_is_decided_in_this_method": false}, "notes_on_the_results": {"notes": ["Spin–orbit coupling is added to the collinear state by second variation. In r²SCAN the spin moments within atomic spheres are Mn 4.24, Pd1 0.07, Pd5 0.05 μB.", "The spins lie in the plane at right angles to c. Along c they cost 0.242 meV per magnetic atom more, so K = −0.131 MJ/m³, to within about 0.013 from the k-points and how they are summed.", "In meV per magnetic atom, the energy along a less that along c is made of −0.095 from spin–orbit coupling in second variation with smearing, −0.048 from removing the smearing and −0.099 from the dipolar fields between the atoms (without a sample's shape). Half the change in each element's spin–orbit energy is Ti +0.001, Mn +0.046, Pd −0.140. That splits what two elements cause together equally between them, and would add up to the first part if second order were exact. The shares leave out what removing the smearing adds, so they are at best a rough guide to which element causes the anisotropy.", "Orbital moments are means over a site's atoms, projected on orthogonalised (Löwdin) atomic orbitals, in second variation, and positive where parallel to the atom's spin.", "The anisotropy field 2|K|/M would be 1.88 T, but no field, magnetic hardness or energy product is given as a value where μ₀M is under 0.2 T.", "The dipolar part is summed over the spin density of the run without spin–orbit coupling. It leaves out each atom's field on itself, taking an atom to be all the points that lie nearest to it.", "In its projected form, r²SCAN sees the spin density only along the direction that is being tested, so a tilt of the spins away from that direction has no exchange field.", "The finest k-mesh has 1,296 points. The directions' energies are summed on it by tetrahedra, which have no smearing but converge more slowly with the k-mesh. The density, the spin and orbital moments and the elements' shares have a Gaussian smearing of 0.1 eV. The PAW data and the cutoff, of 528 eV, are the defaults of the DFT code.", "The remaining notes are on the crystal's structure and ground state.", "The magnetic order is undecided, since the lowest states are too close to rank with confidence."]}, "run_times": {"this_property": ["r²SCAN single point (20 atoms, 162 k-points, spin-polarised): 32 s on 8 vCPUs (Intel Xeon).", "NumPy and SciPy, dipolar sum over the spin density: 9 s on 8 vCPUs (Intel Xeon).", "r²SCAN single point with force-theorem magnetic anisotropy, continued from the converged state, 2 runs (20 atoms, 162 k-points, spin-polarised): 1.8 min and 5.7 min (1,296-point k-mesh for the non-self-consistent bands) on 8 vCPUs (Intel Xeon).", "Together these used 65 vCPU-minutes."]}}